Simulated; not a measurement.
{"formula": "PaOCl", "space_group": "R-3m", "property": "altermagnetism and spin splitting", "method": {"name": "r²SCAN+rVV10", "program": "our DFT code", "known_error": "Its classing of a given order agreed with a second analysis for all 137 antiferromagnets in our tests, so it is as sure as the calculated order and structure."}, "notes": ["These values belong to the calculated collinear order, which may well not be the real one, and another order would have others.", "The values leave out spin–orbit coupling.", "The remaining notes are on the crystal's structure and ground state.", "Few compounds of Pa have been made, so a missing competing phase is likelier than usual.", "A partly filled 5f shell has several states in r²SCAN, and a calculation can end in one that is up to 0.1 eV per atom above the lowest, with another gap and another ranking of the magnetic orders.", "The moments on protactinium are the spins alone, without the orbital moment, which opposes the spin and is usually as large or larger. The real moments on protactinium, and their order, may be quite different, or they may vanish.", "r²SCAN puts the filled 5f levels of protactinium too high and the empty ones too low, so the real gap may be much wider than r²SCAN's, as it was by 1.5 to 2 eV in our tests of three dioxides.", "The ground state's two gaps alone don't show whether spin–orbit coupling has inverted the bands.", "r²SCAN+rVV10 can choose the wrong magnetic order, or give one to a crystal that really has none."], "caution": "The crystal's structure or ground state is in some doubt; see the notes after the results.", "structure": {"cell": {"a": 3.915, "c": 28.01}, "sites": [["Pa", "6c", 0, 0, 0.215], ["O", "6c", 0, 0, 0.1298], ["Cl", "6c", 0, 0, 0.3846]], "relaxed_in": "r²SCAN+rVV10", "starting_structure": "a calculated one from the Alexandria database"}, "values": {"is_altermagnet": false, "largest_spin_moment_within_a_sphere_μB": 0.82}, "ground_state": {"method": "r²SCAN+rVV10", "program": "our DFT code", "energy_above_hull_meV_per_atom": 34, "magnetic_order": "antiferromagnetic"}, "repeats": [{"of": "an analysis of altermagnetism", "report": ["VASP calculated it again in r²SCAN+rVV10, from its magnetic order and with no atom moved. The largest moment in an atom's sphere is 0.85 μB, where it was 0.82.", "Spin symmetry: it isn't an altermagnet, since a translation takes one spin's atoms to the other's, which makes the two spins' bands the same at every k-point. None of the orders that the ground state searched is one.", "VASP made no search of its own for magnetic orders."], "run_times": {"this_calculation": ["VASP, r²SCAN+rVV10 single point, 2 runs (24 atoms, spin-polarised): 13 min (15 k-points, light settings) and 15 min (48 k-points) on 16 vCPUs."]}}], "notes_on_the_results": {"notes": ["In the calculated order, spins are opposed in 1/6 of the Pa–Pa pairs at 3.53 Å and in 1/3 at 3.91 Å. The real crystal's pattern can be another.", "It isn't an altermagnet, since a translation takes one spin's atoms to the other's, which makes the two spins' bands the same at every k-point. None of the orders that were searched is one.", "The remaining notes are on the crystal's structure and ground state.", "Learned potentials relaxed some other structures of this formula and put them higher, and DFT didn't calculate them, so one may still be lower.", "In its magnetic order, a distortion strains the crystal by up to 0.5% and shifts atoms by up to 0.06 Å, which is averaged out in the structure that is given."]}}